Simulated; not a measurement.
{"formula": "Ti2Pd2Pt5", "space_group": "C2/m", "property": "Bader charges", "method": {"name": "r²SCAN, with Bader's analysis of the density", "program": "our DFT code", "known_error": "In our tests on over 100 crystals, our DFT code's and VASP's mean charges of an element differed by 0.01 e in the median, and by about 0.3 e at most, in perchlorates, where our DFT code's match a calculation with all the electrons."}, "notes": ["Sites are numbered by element in the order of the structure's list, and are given only where an element's atoms differ by 0.05 e or more.", "A Bader charge is not an oxidation state: in a salt it's usually smaller, and in an alloy it also counts how the atoms share the space.", "Our own script averages the atoms' charges, and gives any maximum of the density on a bond between two like atoms of a non-metal or metalloid to those atoms.", "Electrons between the atoms, as in an electride, count as an atom's unless the density has a maximum there.", "The values leave out spin–orbit coupling."], "structure": {"cell": {"a": 8.941, "b": 3.819, "c": 8.411, "beta": 108.91}, "sites": [["Ti", "4i", 0.003, 0, 0.3262], ["Pd", "4i", 0.3344, 0, 0.7788], ["Pt", "2a", 0, 0, 0], ["Pt", "4i", 0.3389, 0, 0.4458], ["Pt", "4i", 0.3407, 0, 0.1206]], "relaxed_in": "r²SCAN", "starting_structure": "a calculated one from the Alexandria database"}, "values": {"mean_charges_e": {"Ti": 1.64, "Pd": -0.19, "Pt": -0.58}, "charges_of_unlike_sites_e": {"Pt1": -0.36, "Pt2": -0.84, "Pt3": -0.43}, "mean_basin_volumes_Å3": {"Ti": 9.0, "Pd": 14.8, "Pt": 17.6}}, "ground_state": {"method": "r²SCAN", "program": "our DFT code", "energy_above_hull_meV_per_atom": 84, "magnetic_order": "none"}, "run_times": {"this_property": ["Our DFT code, r²SCAN single point with Bader charges (9 atoms, 675 k-points): 13 s on 16 vCPUs (AMD EPYC)."]}}